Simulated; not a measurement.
{"formula": "SrSbAs", "space_group": "P2_1/m", "property": "Bader charges", "method": {"name": "r²SCAN+rVV10, with Bader's analysis of the density", "program": "our DFT code", "known_error": "In our tests on over 100 crystals, our DFT code's and VASP's mean charges of an element differed by 0.01 e in the median, and by about 0.3 e at most, in perchlorates, where our DFT code's match a calculation with all the electrons."}, "notes": ["A Bader charge is not an oxidation state: in a salt it's usually smaller, and in an alloy it also counts how the atoms share the space.", "Our own script averages the atoms' charges, and gives any maximum of the density on a bond between two like atoms of a non-metal or metalloid to those atoms.", "Electrons between the atoms, as in an electride, count as an atom's unless the density has a maximum there.", "The values leave out spin–orbit coupling."], "structure": {"cell": {"a": 4.493, "b": 4.236, "c": 9.226, "beta": 102.56}, "sites": [["Sr", "2e", 0.0885, 0.25, 0.1992], ["Sb", "2e", 0.7122, 0.25, 0.4875], ["As", "2e", 0.4668, 0.25, 0.9217]], "relaxed_in": "r²SCAN+rVV10", "starting_structure": "a calculated one, made by putting other elements into a structure from the Materials Project or the Crystallography Open Database and relaxing it with the learned potential PET-OMat"}, "values": {"mean_charges_e": {"Sr": 1.4, "Sb": -0.55, "As": -0.85}, "mean_basin_volumes_Å3": {"Sr": 19.6, "Sb": 35.2, "As": 30.9}}, "ground_state": {"method": "r²SCAN+rVV10", "program": "our DFT code", "energy_above_hull_meV_per_atom": 0, "magnetic_order": "none"}, "run_times": {"this_property": ["Our DFT code, r²SCAN+rVV10 single point with Bader charges (6 atoms, 528 k-points): 10 s on 16 vCPUs (AMD EPYC)."]}}